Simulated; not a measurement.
{"formula": "Er2FeC4", "space_group": "Ibam", "property": "altermagnetism and spin splitting", "method": {"name": "r²SCAN", "program": "our DFT code", "known_error": "Its classing of a given order agreed with a second analysis for all 137 antiferromagnets in our tests, so it is as sure as the calculated order and structure."}, "notes": ["The class leaves out the moments of the 4f electrons that are held in the core, and so holds only while those have no order of their own.", "The remaining notes are on the crystal's structure and ground state.", "Er is calculated as trivalent, with its 4f electrons held in the core, so their moment and levels are left out. Its PAW file is pslibrary's, regenerated with an added f projector that was set by agreement with VASP."], "caution": "The crystal's structure or ground state is in some doubt; see the notes after the results.", "structure": {"cell": {"a": 7.424, "b": 9.462, "c": 4.958}, "sites": [["Er", "8j", 0.1562, 0.3556, 0], ["Fe", "4a", 0, 0, 0.25], ["C", "8j", 0.161, 0.6294, 0], ["C", "8j", 0.1665, 0.078, 0]], "relaxed_in": "r²SCAN", "starting_structure": "a calculated one from the Materials Project"}, "values": {"is_altermagnet_without_4f_moments": false, "largest_spin_moment_within_a_sphere_without_4f_moments_μB": 0.5}, "ground_state": {"method": "r²SCAN", "program": "our DFT code", "energy_above_hull_meV_per_atom": 0, "magnetic_order_without_4f_moments": "antiferromagnetic"}, "notes_on_the_results": {"notes": ["In the calculated order, spins are parallel out to 4.96 Å, and opposed in half of the Fe–Fe pairs at 6.01 Å and in half at 6.50 Å. The real crystal's pattern can be another.", "It isn't an altermagnet, since a translation takes one spin's atoms to the other's, which makes the two spins' bands the same at every k-point. None of the orders that were searched is one.", "The remaining notes are on the crystal's structure and ground state.", "DFT often gives a metal weak moments, outside its 4f shells, that the real one lacks, so this one's may not be real."]}}